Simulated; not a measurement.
{"formula": "Y2(CN2)3", "space_group": "C2/m", "property": "core-level binding energy in X-ray photoemission", "of": {"line": "C 1s"}, "method": {"name": "HSE06 without the valence electrons' spin–orbit coupling, with a core electron taken out of one atom in a supercell of 66 atoms, and the valence electrons relaxed (ΔSCF)", "program": "dft", "known_error": "In our tests without moments, this calculation in HSE06 missed 25 measured lines of B to Ti by 0.45 eV on average, mostly on the low side."}, "notes": ["The hole leaves the supercell charged. The DFT code adds 0.54 eV for its periodic images, with the electrons' permittivity of 3.2 to 6.1 that it gives in r²SCAN.", "Counted from the valence band's top, an energy tells as much of that top as of the atom's charge, and a spectrum that is counted from the Fermi level would lie higher.", "The sites of C are numbered as the structure lists them, and a value without a site is the mean over its atoms.", "The energies are the calculation's own, with no measured line to set their scale. In the supercell, the DFT code's search for a lower state of the electrons was off. Satellites, vibrations and surfaces are left out.", "The remaining notes are on the crystal's structure and ground state.", "The gap in r²SCAN is typically 20 to 30% too narrow, by our tests."], "structure": {"cell": {"a": 14.299, "b": 3.779, "c": 5.219, "beta": 95.94}, "sites": [["Y", "4i", 0.1342, 0, 0.5704], ["C", "2a", 0, 0, 0], ["C", "4i", 0.3284, 0, 0.9057], ["N", "4i", 0.0119, 0, 0.2354], ["N", "4i", 0.31, 0, 0.6682], ["N", "4i", 0.3434, 0, 0.1376]], "relaxed_in": "r²SCAN", "starting_structure": "a calculated one from the Materials Cloud three-dimensional crystals database, as copied in the data set Massive Atomic Diversity"}, "values": {"binding_energy_from_the_valence_band_top_eV": 284.86, "binding_energy_from_the_valence_band_top_by_site_eV": {"C1": 284.66, "C2": 284.96}, "counted_from": "the valence band's top"}, "ground_state": {"method": "r²SCAN", "program": "dft", "energy_above_hull_meV_per_atom": 0, "magnetic_order": "none"}, "notes_on_the_results": {"notes": ["The same calculation in plain r²SCAN gives a mean of 285.58 eV. Part of that difference is the core's own, and alike in all of the element's crystals."]}, "run_times": {"this_property": ["HSE06 single point (11 atoms, 36 k-points): 56 s on 16 vCPUs (Intel Xeon).", "r²SCAN DFPT permittivity and Born charges with their ground state (11 atoms, 144 k-points, 576-point k-mesh for the field's response in a reduced basis): 84 s on 16 vCPUs (AMD EPYC).", "pydefect, image-charge correction: 2 s on 4 vCPUs (AMD EPYC).", "HSE06 ΔSCF core-level binding energy from a ground state and a spin-polarised core-hole run, 2 runs (66 atoms, 6 k-points): 9.0 to 27 min each on 16 vCPUs (AMD EPYC).", "r²SCAN single point (11 atoms, 36 k-points): 11 s on 4 vCPUs (Intel Xeon).", "r²SCAN ΔSCF core-level binding energy from a ground state and a spin-polarised core-hole run, 2 runs (66 atoms, 6 k-points): 62 to 99 s each on 16 vCPUs.", "Together these used 11 vCPU-hours."]}}